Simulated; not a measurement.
{"formula": "Zr3TiS8", "space_group": "R-3m", "property": "dielectric response", "method": {"name": "r²SCAN perturbation theory for the field, and r²SCAN+rVV10 finite displacements for the vibrations, at 0 K", "program": "dft", "known_error": "In our tests against measurements, in r²SCAN, electronic permittivities over 5, in transition metals' compounds, were typically 16% too high (12 crystals), and static ones over 40 were from 6 to 130% too high, the largest worst (8, mostly measured at room temperature)."}, "notes": ["In our tests on crystals that have gaps under 1.5 eV and no Pb or Bi, the electronic permittivity was up to 40% off.", "The indices and the reflectance, at normal incidence, hold well below the gap and above the vibrations, and the polarisability is by Clausius and Mossotti's relation. A single permittivity is a mean over directions, and the single index and the reflectance follow from the mean electronic permittivity. The principal indices are listed lowest first, and the birefringence is their spread.", "Tensors have x along a and y in the plane of a and b, and a Born tensor is that of the atom at its site's listed position, with a row for each direction of the field. An element's sites are numbered in the structure's order.", "The listed frequencies are harmonic, at Γ and transverse, with each degenerate set given once. Stability away from Γ wasn't calculated."], "caution": "Some of these results are doubtful; see the notes after them.", "values": {"static_permittivity": 58.3, "electronic_permittivity": 8.93, "ionic_permittivity": 49.4, "refractive_index": 2.99, "principal_refractive_indices": [2.222, 3.306, 3.306], "birefringence": 1.084, "reflectance_below_the_gap": 0.249, "electronic_polarisability_Å3_per_formula_unit": 46.9, "static_permittivity_tensor": [[84.7, 0, 0], [0, 84.7, 0], [0, 0, 5.66]], "electronic_permittivity_tensor": [[10.9, 0, 0], [0, 10.9, 0], [0, 0, 4.94]], "born_charges_e": [{"site": "Zr", "mean": 5.33, "tensor": [[7.76, 0, 0], [0, 6.37, 0.52], [0, 0.24, 1.86]]}, {"site": "Ti", "mean": 5.42, "tensor": [[7.13, 0, 0], [0, 7.13, 0], [0, 0, 1.99]]}, {"site": "S1", "mean": -2.59, "tensor": [[-3.4, 0, 0], [0, -3.4, 0], [0, 0, -0.98]]}, {"site": "S2", "mean": -2.7, "tensor": [[-3.75, 0.28, -0.03], [0.28, -3.43, 0.02], [-0.1, 0.06, -0.94]]}], "infrared_active_frequencies_cm-1": [53, 68, 95, 140, 178, 187, 202, 258, 274, 337, 338, 338], "permittivity_that_each_adds": [7.7, 0.0, 18.0, 20.4, 0.01, 0.26, 2.77, 0.01, 0.05, 0.22, 0.0, 0.0], "other_optical_frequencies_cm-1": [91, 214, 223, 250, 256, 271, 281, 312, 333, 334], "highest_polar_longitudinal_frequency_cm-1": 359}, "structure": {"cell": {"a": 7.235, "c": 17.923}, "sites": [["Zr", "9d", 0.5, 0, 0.5], ["Ti", "3b", 0, 0, 0.5], ["S", "6c", 0, 0, 0.2482], ["S", "18h", 0.16, 0.84, 0.5792]], "relaxed_in": "r²SCAN+rVV10", "starting_structure": "a calculated one from the Alexandria database"}, "ground_state": {"method": "r²SCAN+rVV10", "program": "dft", "energy_above_hull_meV_per_atom": 26, "magnetic_order": "none"}, "notes_on_the_results": {"notes": ["The least direct gap is only 0.82 eV in r²SCAN+rVV10, whose gaps are usually too narrow, so the electronic permittivity and the figures that grow with it may be too large. In our tests r²SCAN's ε∞ was 7% above measurement in GaAs, but 29% in Cu₂O, whose band edge has d states.", "Of the 49.4 that the ions add to the mean permittivity, 20.4 comes from the vibration at 140 cm⁻¹ (kinetic energy 55% S and 45% Zr), 18.0 from that at 95 cm⁻¹ (54% Zr, 34% Ti and 13% S) and 7.70 from that at 53 cm⁻¹ (79% Zr and 13% S). The polar vibrations' mean frequency, weighted by what each adds and taken over inverse squares, is 92 cm⁻¹.", "The lowest optical vibration's kinetic energy is 79% Zr and 13% S, and the highest one's 51% S and 45% Zr.", "The structure's symmetry forbids piezoelectricity.", "The remaining notes are on the crystal's structure and ground state.", "The crystal's relaxation began in space group C2/m with 12 atoms in the primitive cell, and ended within 0.03 Å of the higher symmetry of space group R-3m.", "At its size, the gap in r²SCAN+rVV10 is typically 20 to 40% too narrow, by our tests, and can be under half the real one."]}, "run_times": {"this_property": ["r²SCAN+rVV10 finite-difference Γ-point phonons with their ground state (12 atoms, 100 k-points): 16 min on 16 vCPUs (Intel Xeon).", "r²SCAN DFPT permittivity and Born charges with their ground state (12 atoms, 100 k-points, 480-point k-mesh for the field's response in a reduced basis, 1,120-point k-mesh for the sum of the electric susceptibility): 7.2 min on 16 vCPUs (AMD EPYC).", "Together these used 6.2 vCPU-hours."]}}